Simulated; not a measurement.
{"formula": "AgPt2Se3", "space_group": "P-3m1", "property": "spin–orbit splittings at the band edges", "method": {"name": "r²SCAN with spin–orbit coupling", "program": "dft", "known_error": "In our tests on 11 semiconductors with no atom heavier than tellurium, r²SCAN's split-off energies were typically 5% under the measured ones (in Carrier and Wei, arXiv:cond-mat/0403409), while its gaps are usually too narrow, and its spin splittings have had only one test against measurement (Sakano et al., arXiv:1205.3005)."}, "notes": ["The bands, and so the gap, were made self-consistent with spin–orbit coupling, with no atom moved.", "The crystal has an inversion, which with time reversal keeps every level twofold, so no band's spins are split.", "Coordinates of k are in the reciprocal axes of the conventional cell.", "The remaining notes are on the crystal's structure and ground state.", "r²SCAN puts Cu's and Ag's filled d levels too high, so such a compound's gap is typically 0.6 to 1.1 eV too narrow, and can close."], "values": {"r²SCAN_gap_without_the_coupling_eV": 0.29, "r²SCAN_gap_with_the_coupling_eV": 0.23, "valence_top_at": "near k = (0.33, 0.33, 0.29)", "conduction_bottom_at": "near k = (0, 0, 0.15)", "valence_spin_splitting_meV": 0, "valence_spin_splitting_coefficient_α_eV_Å": 0, "conduction_spin_splitting_meV": 0, "conduction_spin_splitting_coefficient_α_eV_Å": 0}, "structure": {"cell": {"a": 7.42, "c": 5.248}, "sites": [["Ag", "2d", "1/3", "2/3", 0.3497], ["Pt", "1a", 0, 0, 0], ["Pt", "3e", 0.5, 0, 0], ["Se", "6i", 0.1729, 0.8271, 0.7605]], "relaxed_in": "r²SCAN", "starting_structure": "a calculated one, made by putting other elements into a structure from the Materials Project or the Crystallography Open Database and relaxing it with the learned potential PET-OMat"}, "ground_state": {"method": "r²SCAN", "program": "dft", "energy_above_hull_meV_per_atom": 0, "magnetic_order": "none"}, "notes_on_the_results": {"notes": ["Without the coupling, neither edge is a threefold level that lies clear of the other bands, so no split-off energy is given."]}, "run_times": {"this_property": ["r²SCAN+SOC single point with band energies (12 atoms, 80 k-points, with a search for the band edges over many further k-points): 15 s on 16 vCPUs (AMD EPYC)."]}}